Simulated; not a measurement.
{"formula": "SiO2", "space_group": "P6_322", "property": "surface energy and band edges", "of": {"face": "(0 0 0 1)", "termination": "half a plane of O, with Si at 1.60 Å beneath it as cut"}, "method": {"name": "r²SCAN on a slab", "program": "dft"}, "notes": ["The cut leaves half of one plane on each side, and a face that ends in a whole plane can have very different values.", "The cut breaks 4.6 Si–O (1.60 Å) bonds per nm², for the two new faces together.", "The slab is bare and stoichiometric. A learned potential (PET-OMat) chose its cut and starting positions, from which r²SCAN relaxed it, with its middle held.", "The remaining notes are on the crystal's structure and ground state.", "The gap in r²SCAN is typically 20 to 30% too narrow, by our tests."], "caution": "Some of these results are doubtful; see the notes after them.", "values": {"surface_energy_J_per_m2": null, "ionisation_energy_eV": null, "electron_affinity_eV": null}, "structure": {"cell": {"a": 5.035, "c": 8.565}, "sites": [["Si", "4f", "1/3", "2/3", 0.063], ["O", "2c", "1/3", "2/3", 0.25], ["O", "6g", 0.4129, 0, 0]], "relaxed_in": "r²SCAN", "starting_structure": "a calculated one from the Materials Project", "slab": {"atoms": 72, "thickness_A": 25.7, "surface_cell": {"a": 5.03, "b": 8.72, "gamma": 90.0}}}, "ground_state": {"method": "r²SCAN", "program": "dft", "energy_above_hull_meV_per_atom": 13, "magnetic_order": "none"}, "notes_on_the_results": {"notes": ["More than 3.5 Å below the face, neighbouring atoms move 0.5 Å against each other as the slab relaxes, so it may no longer be a piece of this crystal. So its figures are unreliable, and none is given as a value.", "The remaining notes are on the crystal's structure and ground state.", "The crystal lies 13 meV per atom above another structure of this formula, a measured one (COD 9005017) in space group P3_221."], "on_the_method": {"known_error": "None applies, since it gives no value."}}, "run_times": {"this_property": ["The learned potential PET-OMat, first guess at the structure, which DFT may not use (12 atoms): 12 s on 4 vCPUs (AMD EPYC).", "The learned potential PET-OMat, screening and relaxations of candidate slabs, 3 runs (at most 128 atoms): from 1.9 min (1 face) to 16 min (12 faces) on 16 vCPUs (AMD EPYC), summing to 22 min.", "r²SCAN relaxation in a fixed cell, 8 runs (cell with vacuum): from 26 s (48 atoms, 8 k-points, 8 steps) to 2.1 min (132 atoms, 4 k-points, 13 steps) on 16 vCPUs (AMD EPYC), summing to 10 min.", "r²SCAN single point, 10 runs (cell with vacuum): from 14 s (84 atoms, 2 k-points) to 47 s (132 atoms, 6 k-points) on 16 vCPUs (AMD EPYC), summing to 4.0 min.", "r²SCAN single point, 3 runs: from 11 s (12 atoms, 90 k-points) to 15 s (24 atoms, 36 k-points) on 4 vCPUs (AMD EPYC), summing to 39 s.", "r²SCAN single point with band energies, 4 runs (cell with vacuum): from 57 s (72 atoms, 12 k-points, bands at 22 k-points) to 2.0 min (132 atoms, 6 k-points, bands at 14 k-points) on 16 vCPUs (AMD EPYC), summing to 5.6 min.", "r²SCAN single point with band energies (12 atoms, 48 k-points, bands at 1 k-point): 6 s on 4 vCPUs (AMD EPYC).", "HSE06 single point with band energies (12 atoms, 48 k-points, bands at 2 k-points): 14 s on 16 vCPUs (AMD EPYC).", "HSE06 single point, 2 runs (cell with vacuum): 59 s (84 atoms, 2 k-points) and 77 s (72 atoms, 4 k-points) on 16 vCPUs (AMD EPYC).", "Together these used 12 vCPU-hours.", "These runs were for 4 cuts of its faces together."]}}